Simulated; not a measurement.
{"formula": "Rb2TlGe2Cl7", "space_group": "C2/m", "property": "spin–orbit splittings at the band edges", "method": {"name": "r²SCAN with spin–orbit coupling", "program": "dft", "known_error": "In our tests on 11 semiconductors with no atom heavier than tellurium, r²SCAN's split-off energies were typically 5% under the measured ones (in Carrier and Wei, arXiv:cond-mat/0403409), while its gaps are usually too narrow, and its spin splittings have had only one test against measurement (Sakano et al., arXiv:1205.3005)."}, "notes": ["The bands, and so the gap, were made self-consistent with spin–orbit coupling, with no atom moved.", "The crystal has an inversion, which with time reversal keeps every level twofold, so no band's spins are split.", "Coordinates of k are in the reciprocal axes of the conventional cell.", "The remaining notes are on the crystal's structure and ground state.", "Without spin–orbit coupling, the gap in r²SCAN+rVV10 of a halide of Tl or Pb is typically about 10% too narrow."], "values": {"r²SCAN_gap_without_the_coupling_eV": 1.8, "r²SCAN_gap_with_the_coupling_eV": 1.75, "valence_top_at": "zone-boundary point k = (0, 1, 0)", "conduction_bottom_at": "zone-boundary point k = (1, 0, −0.5)", "valence_spin_splitting_meV": 0, "valence_spin_splitting_coefficient_α_eV_Å": 0, "conduction_spin_splitting_meV": 0, "conduction_spin_splitting_coefficient_α_eV_Å": 0}, "structure": {"cell": {"a": 7.37, "b": 7.37, "c": 13.62, "beta": 104.35}, "sites": [["Rb", "4i", 0.1745, 0, 0.3595], ["Tl", "2a", 0, 0, 0], ["Ge", "4i", 0.3928, 0, 0.8004], ["Cl", "2b", 0, 0.5, 0], ["Cl", "4i", 0.291, 0, 0.6029], ["Cl", "8j", 0.1714, 0.2366, 0.8108]], "relaxed_in": "r²SCAN+rVV10", "starting_structure": "a calculated one from the Alexandria database"}, "ground_state": {"method": "r²SCAN+rVV10", "program": "dft", "energy_above_hull_meV_per_atom": 58, "magnetic_order": "none"}, "notes_on_the_results": {"notes": ["Without the coupling, neither edge is a threefold level that lies clear of the other bands, so no split-off energy is given."]}, "run_times": {"this_property": ["r²SCAN single point, 2 runs (12 atoms): 5 s (24 k-points) and 8 s (120 k-points) on 4 vCPUs (AMD EPYC).", "r²SCAN single point with band energies (12 atoms, 24 k-points, bands at 78 k-points): 28 s on 16 vCPUs (Intel Xeon).", "r²SCAN single point with band energies, 3 runs (12 atoms, 24 k-points): from 5 s (bands at 15 k-points) to 7 s (bands at 30 k-points) on 4 vCPUs (AMD EPYC), summing to 18 s.", "r²SCAN+SOC single point with band energies (12 atoms, 24 k-points, with a search for the band edges over many further k-points): 16 s on 16 vCPUs (Intel Xeon).", "Together these used 14 vCPU-minutes."]}}